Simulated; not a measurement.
{"formula": "La3TiBi5", "space_group": "P6_3/mcm", "property": "dilute substitutional solute", "of": {"solute": "Mg"}, "method": {"name": "r²SCAN+rVV10 supercell, relaxed in a fixed cell and corrected for its strain", "program": "dft", "known_error": "In pure non-magnetic metals, plain r²SCAN missed 22 measured heats of solution by 0.13 eV on average and up to 0.5, 32 changes of volume by 0.6 Å³ and up to 3.8, with transition metals' the worst, and 18 bindings with a vacancy by 0.07 eV and up to 0.2, and all three heats at saturation were 0.3 to 0.7 eV too high; no compound was checked."}, "notes": ["One atom of Mg took the place of one of Ti or La or Bi in a supercell of 54 atoms that repeats every 9.8 Å, and the atoms were relaxed in the fixed cell. Each of four unlike sites was calculated.", "An element's sites are numbered in the order in which the structure lists them.", "The values leave out spin–orbit coupling."], "values": {"replaces": "Ti", "heat_of_solution_from_its_element_eV": -0.29, "chemical_potential_of_the_replaced_atom_for_that_heat_from_its_element_eV": -0.76, "heat_of_solution_at_saturation_eV": 0.27, "change_of_volume_Å3_per_solute_atom": 7.3}, "structure": {"cell": {"a": 9.751, "c": 6.455}, "sites": [["La", "6g", 0.3813, 0, 0.25], ["Ti", "2b", 0, 0, 0], ["Bi", "4d", "1/3", "2/3", 0], ["Bi", "6g", 0.7496, 0, 0.25]], "relaxed_in": "r²SCAN+rVV10", "starting_structure": "a measured one from the Crystallography Open Database"}, "ground_state": {"method": "r²SCAN+rVV10", "program": "dft", "energy_above_hull_meV_per_atom": 0, "magnetic_order": "none"}, "notes_on_the_results": {"notes": ["Its heat of solution on Ti is −0.29 eV, counted from hcp Mg (space group P6_3/mmc), so dissolving it gives off heat. That is for the growth of the host that favours the solute most, with a chemical potential, counted from the element at 0 K, of −0.76 eV for Ti, in equilibrium with solid LaBi₂ from our own calculations and solid LaBi from the Materials Project. The heat would be 0.12 eV on La, 1.25 eV on Bi2 and 1.30 eV on Bi1, in the growth that favours each. So those differences needn't be site preferences. The Mg prefers the site of Ti to that of La by 0.54 eV where the host is grown poorest in Ti, the site of Ti to that of La by 0.27 eV where it is poorest in La, and the site of Ti to that of La by 0.37 eV where it is poorest in Bi. At saturation the heat on Ti is 0.27 eV, with chemical potentials, counted from the elements at 0 K, of −0.56 eV for Mg and −0.76 eV for Ti, in equilibrium with solid LaBi₂ from our own calculations, solid LaBi from the Materials Project and solid La₃Mg₂Bi₆ (structure by analogy). That heat depends on how stable solid LaBi₂ and solid La₃Mg₂Bi₆ really are, for which only a predicted structure was used. The higher the heat at saturation, the less dissolves.", "With the Mg on Ti, relaxing moves the nearest atoms: 6 Bi by 0.07 Å outwards; 2 Ti by 0.04 Å outwards. The Mg stays on the site, and as nearest neighbours has 6 Bi at 3.00 Å and 2 Ti at 3.27 Å. By the cell's stress and the host's bulk modulus, each atom of Mg would swell the crystal by 7.3 Å³, or 25% of a mean atom's volume. This state has no moments, and no run started with one on the solute.", "On La the Mg would change the volume by −5.3 Å³, and has 9 Bi at 3.11 to 3.77 Å. On Bi2 it would change the volume by +0.8 Å³, and has 2 Ti at 3.08 Å and 5 La at 3.40 to 3.69 Å.", "With the Mg on Bi1, a check fails. It changes the moments of atoms over 5.6 Å away by up to 0.4 μB, so the supercell has left the crystal's magnetic state. That bears only on a much dearer site's figure.", "No site between the atoms was calculated. Each cell was relaxed again after the Mg had been pushed 0.3 Å off its place, so that no symmetry could hold it. That gained no more than 0.02 eV. A lower form may still have been missed. Zero-point motion and the entropy of vibrations are left out."]}, "run_times": {"this_property": ["Choice of a supercell: 3 s on 16 vCPUs (AMD EPYC).", "r²SCAN+rVV10 single point (18 atoms, 324 k-points): 61 s on 4 vCPUs (Intel Xeon 6975P-C).", "r²SCAN+rVV10 single point, 10 runs: from 16 s (18 atoms, 324 k-points) to 7.6 min (54 atoms, 108 k-points, spin-polarised) on 16 vCPUs, summing to 25 min.", "r²SCAN+rVV10 relaxation in a fixed cell, 13 runs (54 atoms, 18 k-points): from 33 s (5 steps) to 5.4 min (spin-polarised, 5 steps) on 16 vCPUs, summing to 24 min.", "Together these used 13 vCPU-hours.", "Its runs, timed or not, include those on the perfect crystal, but not any shared ones behind its elements' energies and its competing phases."]}}